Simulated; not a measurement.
{"formula": "AgIrS2", "space_group": "P2_1/m", "property": "relaxed structure and formation energy", "method": {"name": "r²SCAN", "program": "dft", "known_error": "On compounds other than oxides and halides in our tests, it missed measured formation enthalpies by 0.06 eV per atom and volumes by 1.6% on average. Its competing phases and elements may have used any of our builds. Put on one zero, their energies agreed within 0.13 meV per atom in nine of ten, but about one magnetic run in fifty ended in another state."}, "notes": ["A learned potential took the relaxation's first steps, and DFT finished it. No distortion of lower symmetry was looked for, except any that an order of spins or orbitals brings, so the crystal may be unstable against one.", "The values with spin–orbit coupling rest on a further run, with no atom moved. All the others leave it out.", "The hull is built from a list of measured and predicted phases of these elements, in the same method. Most of those were relaxed by a learned potential and then loosely by DFT, which in a few left the potential's cell as it was.", "In our tests the cohesive energies of 22 transition metals missed by 0.4 eV per atom on average, and a compound carries its elements' errors in proportion.", "A label such as S1 counts that element's sites, in the structure's order.", "The formation energy is relative to fcc Ag, fcc Ir and orthorhombic S₈.", "Our list of phases has no other structure of this formula, so none was compared.", "r²SCAN puts Cu's and Ag's filled d levels too high, so such a compound's gap is typically 0.6 to 1.1 eV too narrow, and can close."], "structure": {"cell": {"a": 6.188, "b": 3.571, "c": 7.393, "beta": 106.18}, "sites": [["Ag", "2e", 0.2234, 0.25, 0.0012], ["Ir", "2e", 0.7499, 0.25, 0.4969], ["S", "2e", 0.1352, 0.25, 0.6661], ["S", "2e", 0.3588, 0.25, 0.3362]], "relaxed_in": "r²SCAN", "before_relaxation": {"source": "a calculated one from the Alexandria database", "space_group": "P2_1/m", "cell": {"a": 6.249, "b": 3.604, "c": 7.426, "beta": 106.28}, "sites": [["Ag", "2e", 0.2179, 0.25, 0.0014], ["Ir", "2e", 0.7497, 0.25, 0.4961], ["S", "2e", 0.1339, 0.25, 0.6643], ["S", "2e", 0.359, 0.25, 0.3387]]}}, "values": {"formation_energy_eV_per_atom": -0.395, "energy_above_hull_meV_per_atom": 0, "cohesive_energy_eV_per_atom": 4.37, "band_gap_eV": 1.06, "gap_is_direct": false, "least_direct_gap_eV": 1.31, "density_g_per_cm3": 7.71, "volume_Å3_per_atom": 19.61, "magnetic_order": "none", "formation_energy_with_spin_orbit_eV_per_atom": -0.396, "band_gap_with_spin_orbit_eV": 1.08, "least_direct_gap_with_spin_orbit_eV": 1.3, "dimensions_of_bonding": 3, "is_polar": false, "nearest_neighbours_Å": {"Ir–S": 2.36, "Ag–S": 2.38}, "neighbours": {"Ag": "2 S at 2.38 Å (173° apart)", "Ir": "6 S (1 at 2.36, 4 at 2.37 and 1 at 2.38 Å) [IrS₆ octahedron, angles 82 to 99°]", "S1": "3 Ir (1 at 2.36 and 2 at 2.37 Å) and 1 Ag at 2.38 Å", "S2": "3 Ir (2 at 2.37 and 1 at 2.38 Å) and 1 Ag at 2.38 Å"}, "shortest_distances_of_other_pairs_Å": {"Ag–Ag": 3.29, "Ir–Ir": 3.56}, "lowest_mixture_of_other_formulas": [{"formula": "AgIr4S8", "space_group": "C2/m", "share_of_atoms": 0.812, "formation_energy_eV_per_atom": -0.483, "structure_is_by_analogy": true}, {"formula": "Ag", "share_of_atoms": 0.188}], "energy_above_that_mixture_meV_per_atom": -3}, "notes_on_the_results": {"notes": ["Through its 6 S, Ir shares edges with 6 Ir. That count leaves out Ag.", "The relaxed crystal is itself among the listed phases, one from Alexandria.", "No moments survive from a start with parallel spins.", "The band gap is indirect, from a point near k = (0.36, 0, 0.32) to a point near k = (0.31, 0.31, −0.4). The least direct gap lies at a point near k = (0.28, 0.27, −0.42). Here k is in the reciprocal axes of the conventional cell."]}, "run_times": {"relaxation_and_ground_state": ["The learned potential PET-MAD, first guess at the structure, which DFT may not use (8 atoms): 13 s on 4 vCPUs (AMD EPYC).", "r²SCAN single point, 3 runs (8 atoms): from 8 s (60 k-points, spin-polarised) to 14 s (240 k-points) on 4 vCPUs (AMD EPYC), summing to 30 s.", "r²SCAN relaxation (8 atoms, 60 k-points, 5 steps): 6 s on 4 vCPUs (AMD EPYC).", "r²SCAN single point with band energies, 3 runs (8 atoms, 60 k-points): from 12 s (bands at 120 k-points) to 15 s (bands at 109 k-points) on 4 vCPUs (AMD EPYC), summing to 39 s.", "r²SCAN+SOC single point with band energies (8 atoms, 36 k-points, bands at 17 k-points): 7 s on 16 vCPUs (AMD EPYC).", "Together these used 7.7 vCPU-minutes."]}}